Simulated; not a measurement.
{"formula": "CsBeAsO4", "space_group": "Pna2_1", "property": "band gap", "method": {"name": "HSE06, without phonons or spin–orbit coupling, but for the values that name the coupling", "program": "dft"}, "structure": {"cell": {"a": 9.412, "b": 8.846, "c": 5.167}, "sites": [["Cs", "4a", 0.0061, 0.1826, 0], ["Be", "4a", 0.1706, 0.405, 0.4993], ["As", "4a", 0.1742, 0.5858, 0.9977], ["O", "4a", -0.0001, 0.6225, 0.9823], ["O", "4a", 0.2228, 0.4464, 0.7921], ["O", "4a", 0.2239, 0.538, 0.3003], ["O", "4a", 0.2416, 0.2445, 0.4081]], "relaxed_in": "r²SCAN", "starting_structure": "a measured one from the Crystallography Open Database"}, "values": {"band_gap_eV": 6.16, "gap_type": "direct", "valence_top_at": "Γ", "conduction_bottom_at": "Γ", "least_direct_gap_eV": 6.16, "band_gap_with_spin_orbit_eV": 6.16}, "ground_state": {"method": "r²SCAN", "program": "dft", "energy_above_hull_meV_per_atom": 0, "band_gap_eV": 4.99, "magnetic_order": "none"}, "notes_on_the_results": {"notes": ["Spin–orbit coupling doesn't change the gap in r²SCAN on this structure, and so is taken not to change HSE06's."], "on_the_method": {"known_error": "In our tests on 19 crystals other than halides to which it gave over 6 eV, HSE06 missed the measured gap, mostly an edge of absorption, by 0.65 eV on average, and was usually too narrow."}}, "run_times": {"this_property": ["HSE06 single point with band energies (28 atoms, 18 k-points, bands at 7 k-points): 50 s on 16 vCPUs (AMD EPYC).", "r²SCAN+SOC single point with band energies (28 atoms, 24 k-points, with a search for the band edges over many further k-points): 2.3 min on 16 vCPUs (AMD EPYC).", "Together these used 50 vCPU-minutes.", "Of these, the runs added for a study of the band edges with spin–orbit coupling (methods run: r²SCAN+SOC) used 37 vCPU-minutes.", "A calculation may also rest on runs that weren't added for it."]}}